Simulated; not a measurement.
{"property": "binding energies and charge levels of a defect pair", "host": "β-Ga₂O₃", "formula": "Ga2O3", "space_group": "C2/m", "defect": "Ge on a site of Ga next to Hf on a site of Ga", "symbol": "Ge_Ga–Hf_Ga", "method": "The defects' values and the gaps are calculated by DFT, and not measured. The main ones are the hybrid HSE06's, with PBE0's and r²SCAN's beside them where those were obtained. The program is the DFT code, a plane-wave PAW code, at 420 eV, with one mean-value k-point in each supercell. In every functional the cell is held at r²SCAN's lattice, and the host's sites and the distances between them are r²SCAN's. At each charge r²SCAN relaxed many starts in the small cell (sites, bonds made or broken, spins and random moves), and the best of those in the main cell. HSE06 then relaxed the best few at the charges that might be stable, with further starts where a carrier might settle on one atom. PBE0, whose gap is wider, relaxed HSE06's lowest states again. Charged cells have Kumagai and Oba's correction (Phys. Rev. B 89, 195205), by our own code, with the static permittivity. Band edges are the perfect crystal's in the same functional, a hybrid's from a coarse mesh plus r²SCAN's change to a fine one, and they aren't shifted to the measured gap. As a check of the size, r²SCAN's lowest structures were relaxed again in the large cell. There is no spin–orbit coupling, dispersion term or vibrational energy. Each run's spin is collinear and fixed. Open shells with no net spin were tried only on dangling bonds in a covalent crystal, or where some moments had turned over by themselves. Holes on separate anions were mostly tried only with parallel spins, so their net spin is undecided.", "known_error": "Against 60 measured levels of pairs, most of them in Si and none a deep one in an oxide, this method's HSE06 missed by 0.09 eV on average and by at most 0.42, so close levels or spins may be in the wrong order, and 14 of the 60 came out metastable or at or beyond a band's edge. Against 18 measured binding energies HSE06 missed by 0.21 eV on average and by at most 0.74, nearly always binding too strongly. Other functionals' values weren't checked against measurements. Levels in wide-gap oxides and nitrides are probably less sure, since they move with the share of exact exchange. The large cell moved about 95% of r²SCAN's levels and bindings by 0.09 eV or less, though it tends to move a layered host's further. Searching 61 defects again, with three times the random moves, found a lower state in HSE06 for 5 of them, by 0.2 to 0.5 eV, and at 7 of 183 stable charges.", "definitions": "The two parts are nearest neighbours of their kinds of site, and an interstitial lies beside its partner or on an atom beside it. A binding energy is the separate parts' energy less the pair's, so it's positive where they attract. At a fixed charge the parts share it in the cheapest way that their counted states allow, which may leave a hole (h⁺) or an electron (e⁻) to the crystal. At a given Fermi level each has its own stable charge, and electrons come and go at that level. A neutral defect is the lowest of its neutral state and its charged ones with their carriers given to the crystal, at the band's edge or self-trapped. Each charge has the lowest sites, shape and spin that were found for it, so a level may join states on unlike sites. Levels are thermodynamic. Stable charges, structures and unlabelled values are HSE06's. A level at or just beyond an edge is of a localised state, and may lie inside the real gap, above all where HSE06's is too narrow. Another functional's values are for the same charges, from its own valence band, and may lie outside its own gap. They're left out where no such state was obtained in it, or its lowest isn't counted. A state isn't counted if a carrier has over 30% of its weight spread on the far half of the atoms, so shallow, hydrogen-like levels are missing, and such a donor or acceptor shows as charged across the gap. Nor is one in which the host breaks down at an extreme charge, by joining its anions with more holes than the parts bring or by further atoms leaving their sites, though most that have a milder charge's shape do count, as do most pairs with v_O at +2. Such states weren't searched in full. A state's energy is its cell's less the perfect cell's, with its electrons exchanged at the valence band's top and no reservoir for its atoms. Its nearest atoms are in Å from its middle. An atom's moment is the spin in its share of the cell, which can be a neighbour's dangling bond's. A small v is a vacancy.", "band_gap_eV": {"HSE06": 4.18, "PBE0": 4.9, "r2SCAN": 3.03}, "binding_energies": {"at_fixed_charge": [{"reaction": "Ge_Ga(+1) + Hf_Ga(+1) → Ge_Ga–Hf_Ga(+2)", "binding_eV": {"HSE06": -0.32, "PBE0": -0.32, "r2SCAN": -0.32, "r2SCAN_in_the_large_cell": -0.32}}], "by_fermi_level_in_HSE06": [{"fermi_level": "the host's own trapped hole's", "reaction": "Ge_Ga(+1) + Hf_Ga(+1) → Ge_Ga–Hf_Ga(+2)", "binding_eV": {"HSE06": -0.32}}, {"fermi_level": "mid-gap", "reaction": "Ge_Ga(+1) + Hf_Ga(+1) → Ge_Ga–Hf_Ga(+2)", "binding_eV": {"HSE06": -0.32}}, {"fermi_level": "the conduction band's bottom", "reaction": "Ge_Ga(+1) + Hf_Ga(+1) → Ge_Ga–Hf_Ga(+2)", "binding_eV": {"HSE06": -0.32}}], "between_neutral_defects_in_HSE06": {"binding_eV": {"HSE06": -0.32}, "with_their_carriers_in_the_crystal": ["Ge_Ga–Hf_Ga(+2)", "Ge_Ga(+1)", "Hf_Ga(+1)"]}, "further_apart_in_r2SCAN": {"charge": 2, "about": "Some pairings beyond nearest neighbours, on the nearest pair's kinds of site, each relaxed once at its spin, with no search. A negative energy means that it's bound more strongly.", "pairings": [{"sites_apart_Å": 4.47, "energy_above_the_nearest_pair_eV": {"r2SCAN": -0.07}}]}}, "stable_charges_in_HSE06": [2], "charge_transition_levels": [], "levels_at_or_just_beyond_an_edge_in_HSE06": [{"transition": "(+2/0)", "above_valence_band_eV": {"HSE06": 4.21, "PBE0": 4.6, "r2SCAN": 3.32, "r2SCAN_in_the_large_cell": 3.32}, "below_conduction_band_in_HSE06_eV": -0.02, "below_conduction_band_in_PBE0_eV": 0.3}], "parts_alone": {"Ge_Ga": {"stable_charges_in_HSE06": [1], "charge_transition_levels": []}, "Hf_Ga": {"stable_charges_in_HSE06": [1], "charge_transition_levels": []}}, "states": [{"method": "HSE06", "charge": 2, "stable_for_fermi_levels_eV": [0.0, 4.18], "net_spin_μB": 0, "structure": "One Ge lies on a 4-fold site of Ga, with 4 O at 1.75 to 1.78 Å. One Hf lies on a 6-fold site of Ga, with 6 O at 2.01 to 2.15 Å. Those two atoms are 3.40 Å apart.", "energy_eV": {"HSE06": -12459.502}, "of_which_Kumagai_Oba_correction_eV": 0.931, "nearest_atoms": ["Ge 1.68 0.00 -0.29", "Hf -1.68 0.00 0.29", "O 2.57 -1.48 0.00", "O 2.57 1.48 0.00", "O 1.15 0.00 -1.97", "O 0.38 0.00 0.92", "O -3.66 0.00 -0.02", "O -1.29 1.60 -0.87", "O -1.28 -1.60 -0.87", "O -1.77 1.52 1.79", "O -1.76 -1.52 1.80"], "next_state_found": {"method": "HSE06", "higher_by_eV": {"HSE06": 0.1}, "net_spin_μB": 0, "structure": "One Ge lies on a 4-fold site of Ga, with 4 O at 1.74 to 1.77 Å. One Hf lies on a 6-fold site of Ga, with 6 O at 2.00 to 2.15 Å. Those two atoms are 3.43 Å apart."}}, {"method": "HSE06", "charge": 1, "stable_for_fermi_levels_eV": null, "net_spin_μB": 1, "structure": "One Ge lies on a 6-fold site of Ga, with 6 O at 1.86 to 2.37 Å. One Hf lies on a 6-fold site of Ga, with 6 O at 2.03 to 2.16 Å. Those two atoms are 3.18 Å apart. Its largest moments, in μB, are 0.33 on Ge.", "energy_eV": {"HSE06": -12454.822}, "of_which_Kumagai_Oba_correction_eV": 0.331}, {"method": "HSE06", "charge": 0, "stable_for_fermi_levels_eV": null, "net_spin_μB": 0, "structure": "One Ge lies on a 6-fold site of Ga, with 4 O at 1.92 to 2.33 Å. One Hf lies on a 6-fold site of Ga, with 6 O at 1.93 to 2.23 Å. Those two atoms are 3.12 Å apart.", "energy_eV": {"HSE06": -12451.084}, "of_which_Kumagai_Oba_correction_eV": 0}], "search": {"charges_tried": [-2, -1, 0, 1, 2], "r2SCAN_relaxations_in_the_small_cell": 461, "r2SCAN_relaxations_in_the_main_cell": 31, "HSE06_relaxations": 9}, "host_crystal": {"lattice": "relaxed in r²SCAN", "primitive_cell_Å": ["0.0000 3.0389 0.0000", "-1.3883 0.0000 5.6397", "6.1273 -1.5195 0.0024"], "atoms_Å": ["Ga 0.7000 0.0000 1.6630", "Ga 4.0390 1.5195 3.9792", "Ga 3.9246 0.0000 1.0480", "Ga 0.8144 1.5195 4.5941", "O 1.1667 0.0000 3.4363", "O 3.5723 1.5195 2.2059", "O 2.0360 0.0000 0.3591", "O 2.7030 1.5195 5.2830", "O 5.0319 0.0000 4.2674", "O -0.2929 1.5195 1.3748"], "static_permittivity_in_r2SCAN_xx_yy_zz": [10.2, 10.4, 12.2], "supercells": {"small": {"atoms": 80, "nearest_image_Å": 9.5}, "main": {"atoms": 170, "nearest_image_Å": 12.6, "matrix": [[-2, -2, -1], [-4, 1, 0], [1, -1, -2]], "k_point": [0.23, -0.188, -0.083]}, "large": {"atoms": 340, "nearest_image_Å": 16.3}}}, "notes_on_the_results": {"notes_with_values_in_HSE06_unless_they_name_another_method": ["In HSE06 the host traps a hole by itself, 0.24 eV from the band's edge, so a further one that a defect holds no more than 0.05 eV deeper isn't counted."]}, "run_times": ["search of many r²SCAN relaxations, four at a time, in the small cell, 9 runs (80 atoms): 868 to 2,247 s each on 16 vCPUs (AMD EPYC, Intel Xeon).", "r²SCAN relaxation, in the main cell, 33 runs: 52 to 336 s each on 8 vCPUs (AMD EPYC, Intel Xeon).", "HSE06 band edges, in the primitive cell (10 atoms): 16 s on 32 vCPUs (AMD EPYC).", "r²SCAN band edges, in the primitive cell, 2 runs (10 atoms): 4 to 44 s each on 32 vCPUs (AMD EPYC).", "HSE06 relaxation, in the main cell, 10 runs: 7 to 16 s each on one H100.", "r²SCAN relaxation, in the large cell: 58 s on 32 vCPUs (AMD EPYC).", "r²SCAN relaxation, in the large cell, 2 runs: 7 s each on one H100.", "PBE0 relaxation, in the main cell, 3 runs: 6 to 7 s each on one H100.", "PBE0 band edges, in the primitive cell (10 atoms): 13 s on 32 vCPUs (AMD EPYC)."]}